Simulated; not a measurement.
{"formula": "Sr2GaAsSe5", "space_group": "Cmc2_1", "property": "surface energy and band edges", "of": {"face": "(1 3 0)", "termination": "half a plane of Se, with 2 Se at 0.26 Å, half a plane of Se at 0.99 Å and Ga at 1.49 Å beneath it as cut"}, "method": {"name": "r²SCAN+rVV10 on a slab", "program": "dft"}, "notes": ["The cut isn't flat, but goes round some atoms.", "The cut breaks 11.7 Sr–Se (3.08 to 3.54 Å), 2.9 As–Se (2.67 to 2.83 Å) and 1.5 Ga–Se (2.45 Å) bonds per nm², for the two new faces together.", "The slab is bare and stoichiometric. A learned potential (PET-OMat) chose its cut and starting positions, from which r²SCAN+rVV10 relaxed it, with its middle held.", "The remaining notes are on the crystal's structure and ground state.", "The gap in r²SCAN+rVV10 is typically 20 to 30% too narrow, by our tests."], "caution": "Some of these results are doubtful; see the notes after them.", "structure": {"cell": {"a": 4.032, "b": 18.259, "c": 12.515}, "sites": [["Sr", "4a", 0, 0.1116, 0], ["Sr", "4a", 0, 0.1283, 0.378], ["Ga", "4a", 0, 0.4358, 0.2418], ["As", "4a", 0, 0.2183, 0.661], ["Se", "4a", 0, 0.0453, 0.6333], ["Se", "4a", 0, 0.2804, 0.0209], ["Se", "4a", 0, 0.3115, 0.3142], ["Se", "4a", 0, 0.3507, 0.6861], ["Se", "4a", 0, 0.4981, 0.905]], "relaxed_in": "r²SCAN+rVV10", "starting_structure": "a calculated one from the Alexandria database", "slab": {"atoms": 108, "thickness_A": 20.2, "surface_cell": {"a": 10.95, "b": 12.51, "gamma": 90.0}}}, "values": {"surface_energy_J_per_m2": null, "ionisation_energy_eV": null, "electron_affinity_eV": null}, "ground_state": {"method": "r²SCAN+rVV10", "program": "dft", "energy_above_hull_meV_per_atom": 16, "magnetic_order": "none"}, "notes_on_the_results": {"notes": ["More than 3.5 Å below the face, neighbouring atoms move 0.5 Å against each other as the slab relaxes, so it may no longer be a piece of this crystal. So its figures are unreliable, and none is given as a value."], "on_the_method": {"known_error": "None applies, since it gives no value."}}, "run_times": {"this_property": ["The learned potential PET-OMat, first guess at the structure, which DFT may not use (18 atoms): 12 s on 4 vCPUs (AMD EPYC).", "The learned potential PET-OMat, screening and relaxations of candidate slabs, 3 runs (at most 128 atoms): from 90 s (1 face) to 10 min (14 faces) on 16 vCPUs (AMD EPYC), summing to 13 min.", "r²SCAN+rVV10 relaxation in a fixed cell, 10 runs (cell with vacuum): from 73 s (36 atoms, 8 k-points, 7 steps) to 7.8 min (162 atoms, 2 k-points, 10 steps) on 16 vCPUs (Intel Xeon), summing to 35 min.", "r²SCAN+rVV10 single point, 14 runs: from 25 s (18 atoms, 84 k-points) to 6.5 min (162 atoms, 4 k-points, cell with vacuum) on 16 vCPUs, summing to 29 min.", "r²SCAN+rVV10 single point, 2 runs (18 atoms): 45 s (32 k-points) and 50 s (48 k-points) on 4 vCPUs (Intel Xeon).", "r²SCAN+rVV10 single point with band energies, 5 runs (cell with vacuum): from 3.5 min (54 atoms, 21 k-points, bands at 21 k-points) to 20 min (162 atoms, 4 k-points, bands at 9 k-points) on 16 vCPUs, summing to 46 min.", "r²SCAN+rVV10 single point with band energies, 2 runs (18 atoms, bands at 1 k-point): 38 s (20 k-points) and 64 s (60 k-points) on 4 vCPUs (Intel Xeon).", "HSE06 single point with band energies (18 atoms, 60 k-points, bands at 2 k-points): 38 s on 32 vCPUs (AMD EPYC).", "HSE06 single point, 3 runs (cell with vacuum): from 3.8 min (36 atoms, 8 k-points) to 5.1 min (108 atoms, 1 k-point) on 16 vCPUs (Intel Xeon), summing to 14 min.", "Together these used 37 vCPU-hours.", "These runs were for 5 cuts of its faces together."]}}